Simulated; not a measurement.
{"material": "HfO2 with La on 6.25% of the cation sites and compensating vacancies on 1.56% of the O sites, as a (001) film at -2% biaxial strain", "series": ["Fluorite oxides with 2 La on cation sites and 1 anion vacancy, in a cell of 32 formula units, as a (001) film at -2% strain: the host changes", "HfO2 with 2 X on cation sites and 1 anion vacancy, in a cell of 32 formula units, as a (001) film at -2% strain: the element X changes", "HfO2 with 2 La on cation sites and 1 anion vacancy, in a cell of 32 formula units, as a (001) film: the strain changes", "HfO2 with 2n La on cation sites and n anion vacancies, in a cell of 32 formula units, as a (001) film at -2% strain: the number n changes"], "method": "Plane-wave PAW DFT in our DFT code, with static nuclei, in a neutral periodic cell of 32 formula units, Hf30La2O63. Structures were searched with the learned potential PET-MAD, which also proposed the steps, and relaxed on r²SCAN+rVV10's forces at the k-point (¼, ¼, ¼). Values in r²SCAN, PBEsol and LDA are each relaxed again in that functional, on its own lattice, and HSE06's are single points on the r²SCAN+rVV10 structures. Energies, gaps and charges are taken on four k-points that include Γ, after a search for lower electronic states, which also tries spin in the main method, and in the others if the gap is narrow. A gap is between the last filled and the first empty level there, a defect's included. The smooth cutoff is centred at 570 eV, or 510 eV in HSE06. The film is a bulk cell with no surfaces, whose plane is held at this strain from the same composition's stress-free polar phase (positive is tensile). It can stretch and shear out of that plane. The polar phase's long axis is a, its polar and spacer layers alternate along b, and its polar axis is c. Space groups are those of the pure oxides. The starting state was tested for a plateau by relaxing its atoms further, towards 0.001 eV/Å, and then its cell if they moved, and any fall of over 0.5 meV per formula unit was kept. The reversed states and any minimum on a route weren't tested so. The cations are in one fixed quasi-random arrangement. Coordinations are Hoppe's effective ones, with their weighted bond lengths. The dopants' and vacancies' sites aren't searched again in the reversed state, so it can differ in energy. Uniform reversal is a climbing elastic band on which the rows of anions along c are held in step, as is the ions' net shift along a and b. The atoms are otherwise free. A barrier is its top over the starting state. That top wasn't tested for a second unstable direction, so a lower way may lie beside it. The polarisation is half the charge that a reversal moves along c, by Berry phases. Those phases, and the images' and the reversed state's energies, are at (¼, ¼, ¼). The steepest slope is the field along c at which the band's own path would run downhill throughout. Nothing is relaxed in a field, so it only estimates the intrinsic coercive field. Real films switch by nuclei and moving walls, at lower fields. The free path holds no atoms, and its barrier depends on the cell's size. It was searched with PET-MAD, on which its way between the saddles rests. The other methods have only the saddle that is highest in the main one.", "known_errors": ["The checks against measurements give mean differences, for r²SCAN+rVV10 unless another method is named. Our marks were set beforehand. A value's is in brackets, and changes between compositions or stresses have to be within 50% of their size, with 80% going the right way.", "The polarisation by the tetragonal route, against spontaneous ones inferred from Y-doped HfO2 films: 12% off on 3 values (mark 20%). This met our marks.", "That polarisation, against √3 times the remanent one of (111) HfO2 films with Ce, Y or Zr: 2.1 times as large on 5 values (mark 20%); the changes are 46% off; 2 of 2 go the right way. This missed our marks. A remanent value counts only the part of a film that is polar and switches.", "The steepest slope of a uniform reversal's energy against its polarisation, on the route where it's least, against the coercive fields along c of (111) HfO2 films with Ce, Y or Zr: 7.7 times as large on 5 values (mark 50%). This missed our marks. Films switch by nuclei and moving walls.", "Barriers have no measured values. Other dopants weren't checked, nor the effects of vacancies or strain.", "VASP's r²SCAN+rVV10 differs by 4% on 22 barriers (of 74 meV per formula unit on average).", "In undoped crystals, on 24 barriers (of 106 meV per formula unit on average), the differences from the RPA are 5% for r²SCAN+rVV10, 7% for r²SCAN, 5% for PBEsol, 9% for LDA and 12% for HSE06.", "The free path is searched twice, the second time harder, and the lower sound one is kept. ", "Our DFT code warns that the Berry phases' mesh is coarse, but 2×2×4 k-points changed 15 polarisations by 0.3% at most.", "Another quasi-random arrangement of the dopants changed 48 uniform barriers by 11% on average, and 37 meV per formula unit at most."], "starting_state": {"r²SCAN+rVV10": {"a_b_c_A": [5.158, 4.943, 5.16], "angles_deg": [89.7, 89.9, 90.0], "volume_per_cation_site_A3": 32.89, "by_element": {"La": {"coordination": 6.4, "bond_A": 2.375, "bader_charge_e": 2.13}, "Hf": {"coordination": 6.7, "bond_A": 2.115, "bader_charge_e": 2.72}, "O": {"coordination": 3.3, "bond_A": 2.118, "bader_charge_e": -1.36}}, "mean_anion_shifts_from_fluorite_A": {"tetragonal_along_a": 0.336, "polar_along_c": 0.293, "antipolar_along_c": 0.296}, "mean_stress_in_the_plane_GPa": -9.3}, "gap_eV": {"r²SCAN+rVV10": 4.05, "HSE06": 5.13}}, "uniform_reversal": {"by the tetragonal structure": {"motion": "The threefold oxygens go back through their fluorite sites, and the same layers end polar.", "barrier_meV_per_formula_unit": {"r²SCAN+rVV10": 80.8, "r²SCAN": 77.1, "PBEsol": 70.0, "LDA": 67.4, "HSE06": 69.3}, "polarisation_uC_per_cm2": {"r²SCAN+rVV10": 52.8, "r²SCAN": 51.5, "PBEsol": 52.8, "LDA": 53.7}, "steepest_slope_as_a_field_there_and_back_MV_per_cm": {"r²SCAN+rVV10": [22.5, 9.8], "r²SCAN": [22.1, 8.1], "PBEsol": [20.8, 9.3], "LDA": [22.4, 11.8]}, "reversed_state's_energy_meV_per_formula_unit": {"r²SCAN+rVV10": 54.3, "r²SCAN": 51.8, "PBEsol": 46.6, "LDA": 48.1}, "r²SCAN+rVV10": {"tetragonal_minimum": "a distorted one, in which only 34% of the Hf and Zr that could have eight bonds keep them", "anions'_mean_travel_against_the_cations_A": 0.545, "effective_charge_of_an_anion_over_that_travel_e": -2.02, "images": {"charge_switched_uC_per_cm2": [0.0, 4.9, 9.6, 17.7, 27.5, 39.5, 52.4, 57.5, 64.5, 72.9, 80.9, 89.4, 96.9, 104.6, 105.6], "energy_meV_per_formula_unit": [0.0, 16.3, 36.6, 52.9, 60.4, 48.4, 28.9, 38.9, 56.2, 73.9, 80.6, 73.4, 62.1, 61.7, 54.3], "largest_force_left_eV_per_A": 0.06}}, "top": {"r²SCAN+rVV10": {"a_b_c_A": [5.158, 4.943, 5.179], "angles_deg": [91.3, 89.6, 90.0], "volume_per_cation_site_A3": 33.0, "by_element": {"La": {"coordination": 7.6, "bond_A": 2.398, "bader_charge_e": 2.14}, "Hf": {"coordination": 6.4, "bond_A": 2.111, "bader_charge_e": 2.72}, "O": {"coordination": 3.3, "bond_A": 2.12, "bader_charge_e": -1.36}}, "mean_anion_shifts_from_fluorite_A": {"tetragonal_along_a": 0.251, "polar_along_c": -0.116, "antipolar_along_c": -0.095}, "mean_stress_in_the_plane_GPa": -10.2}, "gap_eV": {"r²SCAN+rVV10": 4.61, "HSE06": 5.76}}}, "with the layers changing roles": {"motion": "The spacer layers turn polar as the polar ones turn into spacers. Halfway is the Pbcn structure, or the tetragonal one where the antipolar shift vanishes.", "barrier_meV_per_formula_unit": {"r²SCAN+rVV10": 82.0, "r²SCAN": 80.9, "PBEsol": 71.4, "LDA": 68.5, "HSE06": 71.7}, "polarisation_uC_per_cm2": {"r²SCAN+rVV10": 55.0, "r²SCAN": 53.2, "PBEsol": 54.8, "LDA": 56.4}, "steepest_slope_as_a_field_there_and_back_MV_per_cm": {"r²SCAN+rVV10": [15.9, 6.8], "r²SCAN": [15.5, 7.6], "PBEsol": [14.4, 6.5], "LDA": [14.5, 5.5]}, "reversed_state's_energy_meV_per_formula_unit": {"r²SCAN+rVV10": 42.3, "r²SCAN": 40.3, "PBEsol": 38.7, "LDA": 41.7}, "antipolar_shift_near_halfway_A": {"r²SCAN+rVV10": 0.05, "r²SCAN": 0.06, "PBEsol": 0.05, "LDA": 0.04}, "r²SCAN+rVV10": {"anions'_mean_travel_against_the_cations_A": 0.569, "effective_charge_of_an_anion_over_that_travel_e": -2.02, "images": {"charge_switched_uC_per_cm2": [0.0, 4.9, 9.9, 15.1, 20.9, 27.1, 34.1, 41.6, 49.5, 59.9, 69.8, 73.7, 79.6, 85.1, 90.8, 96.3, 101.0, 105.7, 110.0], "energy_meV_per_formula_unit": [0.0, 4.8, 17.1, 33.9, 51.2, 65.0, 73.5, 76.5, 77.0, 78.9, 81.9, 81.4, 77.2, 69.6, 62.8, 57.3, 52.2, 45.9, 42.3], "largest_force_left_eV_per_A": 0.08}}, "top": {"r²SCAN+rVV10": {"a_b_c_A": [5.158, 4.943, 5.155], "angles_deg": [90.0, 91.0, 90.0], "volume_per_cation_site_A3": 32.85, "by_element": {"La": {"coordination": 7.2, "bond_A": 2.374, "bader_charge_e": 2.13}, "Hf": {"coordination": 6.5, "bond_A": 2.117, "bader_charge_e": 2.73}, "O": {"coordination": 3.3, "bond_A": 2.125, "bader_charge_e": -1.37}}, "mean_anion_shifts_from_fluorite_A": {"tetragonal_along_a": 0.258, "polar_along_c": -0.062, "antipolar_along_c": 0.082}, "mean_stress_in_the_plane_GPa": -10.4}, "gap_eV": {"r²SCAN+rVV10": 4.17, "HSE06": 5.29}}}, "across the cation planes": {"motion": "The threefold oxygens go on through a plane of cations, by the Pbcm structure. That moves charge the opposite way to the other two routes.", "barrier_meV_per_formula_unit": {"r²SCAN+rVV10": 145.4, "r²SCAN": 152.5, "PBEsol": 144.8, "LDA": 143.0, "HSE06": 163.8}, "polarisation_uC_per_cm2": {"r²SCAN+rVV10": 65.1, "r²SCAN": 66.3, "PBEsol": 65.7, "LDA": 66.2}, "steepest_slope_as_a_field_there_and_back_MV_per_cm": {"r²SCAN+rVV10": [18.8, 17.3], "r²SCAN": [19.2, 17.2], "PBEsol": [18.7, 17.6], "LDA": [20.4, 19.4]}, "reversed_state's_energy_meV_per_formula_unit": {"r²SCAN+rVV10": 5.4, "r²SCAN": 5.5, "PBEsol": 4.6, "LDA": 4.5}, "r²SCAN+rVV10": {"anions'_mean_travel_against_the_cations_A": 0.682, "effective_charge_of_an_anion_over_that_travel_e": -1.99, "images": {"charge_switched_uC_per_cm2": [0.0, 7.5, 17.1, 29.8, 46.2, 65.3, 82.7, 98.4, 112.0, 122.8, 130.2], "energy_meV_per_formula_unit": [0.0, 11.2, 46.7, 88.6, 127.9, 145.4, 130.6, 93.1, 46.7, 14.6, 5.4], "largest_force_left_eV_per_A": 0.04}}, "top": {"r²SCAN+rVV10": {"a_b_c_A": [5.158, 4.943, 5.125], "angles_deg": [90.7, 90.0, 90.0], "volume_per_cation_site_A3": 32.66, "by_element": {"La": {"coordination": 6.3, "bond_A": 2.394, "bader_charge_e": 2.12}, "Hf": {"coordination": 6.1, "bond_A": 2.098, "bader_charge_e": 2.71}, "O": {"coordination": 3.0, "bond_A": 2.094, "bader_charge_e": -1.36}}, "mean_anion_shifts_from_fluorite_A": {"tetragonal_along_a": 0.355, "polar_along_c": 0.632, "antipolar_along_c": 0.629}, "mean_stress_in_the_plane_GPa": -7.2}, "gap_eV": {"r²SCAN+rVV10": 3.91, "HSE06": 5.0}}}}, "easiest_uniform_route": {"r²SCAN+rVV10": "by the tetragonal structure or with the layers changing roles (within 2 meV)", "r²SCAN": "by the tetragonal structure", "PBEsol": "by the tetragonal structure or with the layers changing roles (within 2 meV)", "LDA": "by the tetragonal structure or with the layers changing roles (within 2 meV)", "HSE06": "by the tetragonal structure"}, "lowest_free_path_found": {"search": "PET-MAD relaxed 14 paths, towards 3 reversed states. The one that was kept, by its r²SCAN+rVV10 top, began as the route across the cation planes, taken by single rows of oxygen. It has 10 high summits in PET-MAD, of which r²SCAN+rVV10 refined 1.", "barrier_meV_per_formula_unit": {"r²SCAN+rVV10": 31.2, "r²SCAN": 30.2, "PBEsol": 28.8, "LDA": 31.8, "HSE06": 31.2}, "PET-MAD": {"deepest_well_on_the_way_under_both_polar_states_meV_per_formula_unit": 22}, "r²SCAN+rVV10": {"barrier_eV_per_cell": 1.0, "barrier_over_the_lowest_uniform_one": 0.39, "rows_of_oxygen_at_the_top": {"under a fifth of the way": 0, "on their way": 3, "over four fifths of the way": 5}}, "top": {"r²SCAN+rVV10": {"a_b_c_A": [5.158, 4.943, 5.187], "angles_deg": [92.5, 90.3, 90.0], "volume_per_cation_site_A3": 33.03, "by_element": {"La": {"coordination": 6.5, "bond_A": 2.377, "bader_charge_e": 2.13}, "Hf": {"coordination": 6.6, "bond_A": 2.112, "bader_charge_e": 2.71}, "O": {"coordination": 3.3, "bond_A": 2.114, "bader_charge_e": -1.36}}, "mean_anion_shifts_from_fluorite_A": {"tetragonal_along_a": 0.296, "polar_along_c": 0.873, "antipolar_along_c": 0.865}, "mean_stress_in_the_plane_GPa": -8.7}, "gap_eV": {"r²SCAN+rVV10": 4.07, "HSE06": 5.15}}}, "changes": {"from": "HfO2 with La on 6.25% of the cation sites and compensating vacancies on 1.56% of the O sites, as a (001) film at 0% biaxial strain", "the barrier to uniform reversal by the tetragonal structure, in meV per formula unit": {"r²SCAN+rVV10": 9.1, "r²SCAN": 9.5, "PBEsol": 6.0, "LDA": -0.8, "HSE06": 6.0, "methods_agree_on_the_sign": "too close to tell"}, "the barrier to uniform reversal with the layers changing roles, in meV per formula unit": "Not compared, as the two cases' bands pass by different structures halfway.", "the barrier to uniform reversal across the cation planes, in meV per formula unit": {"r²SCAN+rVV10": -10.0, "r²SCAN": -14.4, "PBEsol": -10.5, "LDA": -9.9, "HSE06": -17.0, "methods_agree_on_the_sign": "yes"}, "the barrier on the lowest free path found, in meV per formula unit": {"r²SCAN+rVV10": -7.0, "LDA": -6.9, "methods_agree_on_the_sign": "yes among these, but there is no value in r²SCAN and PBEsol", "note": "The other case's record lists a doubt on this. The two paths lead to different reversed states, by different routes, which the methods can rank differently."}, "the polarisation that reverses by the tetragonal structure, in μC/cm²": {"r²SCAN+rVV10": 5.2, "r²SCAN": 5.8, "PBEsol": 5.0, "LDA": 3.8, "methods_agree_on_the_sign": "yes"}, "the polarisation that reverses across the cation planes, in μC/cm²": {"r²SCAN+rVV10": -1.4, "r²SCAN": -1.6, "PBEsol": -1.0, "LDA": -0.1, "methods_agree_on_the_sign": "too close to tell"}}, "r²SCAN+rVV10_structure_at_the_top_by_the_tetragonal_structure": {"cell_A": [[10.316, 0.0, 0.0], [0.0, 9.885, 0.0], [0.065, -0.233, 10.356]], "fractional_positions": {"La": "0.9955 0.0019 0.0226; 0.2577 0.4924 0.2676", "Hf": "0.9909 0.0048 0.5274; 0.0099 0.2392 0.2819; 0.0077 0.2503 0.7754; 0.9958 0.5080 0.0240; 0.9928 0.5013 0.5234; 0.0109 0.7510 0.2816; 0.0088 0.7502 0.7716; 0.2514 0.9945 0.2814; 0.2624 0.0109 0.7783; 0.2357 0.2522 0.0204; 0.2429 0.2488 0.5311; 0.2488 0.5104 0.7809; 0.2520 0.7603 0.0228; 0.2406 0.7413 0.5265; 0.5086 0.9928 0.0050; 0.4896 0.0035 0.5245; 0.5122 0.2540 0.2855; 0.4970 0.2637 0.7805; 0.5112 0.5122 0.0189; 0.4944 0.5069 0.5325; 0.5179 0.7415 0.2831; 0.5059 0.7428 0.7725; 0.7547 0.0056 0.2782; 0.7533 0.0136 0.7678; 0.7334 0.2507 0.0294; 0.7415 0.2480 0.5267; 0.7651 0.5052 0.2763; 0.7648 0.5091 0.7818; 0.7378 0.7551 0.0288; 0.7385 0.7430 0.5321", "O": "0.1523 0.1239 0.1593; 0.1064 0.1076 0.3998; 0.1447 0.1108 0.6464; 0.1221 0.1309 0.8877; 0.0862 0.3598 0.1320; 0.1436 0.3534 0.4006; 0.0885 0.3609 0.6355; 0.1505 0.3753 0.8891; 0.1501 0.6141 0.1130; 0.1040 0.6183 0.3974; 0.1436 0.6073 0.6392; 0.1042 0.6203 0.8822; 0.1166 0.8573 0.1507; 0.1656 0.8568 0.3864; 0.0807 0.8527 0.6214; 0.1576 0.8665 0.8784; 0.3561 0.2879 0.1687; 0.3549 0.1272 0.4063; 0.3981 0.1273 0.6665; 0.3629 0.1250 0.9236; 0.4093 0.3734 0.4115; 0.3432 0.3768 0.6558; 0.3951 0.3819 0.9114; 0.4046 0.6412 0.1386; 0.3743 0.6412 0.4087; 0.3880 0.6313 0.6534; 0.3622 0.6320 0.8965; 0.3455 0.9275 0.1095; 0.4170 0.8947 0.3598; 0.3329 0.8941 0.6155; 0.4033 0.8842 0.8652; 0.6160 0.1200 0.1354; 0.6050 0.1054 0.3859; 0.6432 0.1088 0.6278; 0.6057 0.1255 0.8782; 0.5885 0.3760 0.1428; 0.6636 0.3547 0.3789; 0.5898 0.3600 0.6366; 0.6486 0.3788 0.8919; 0.6538 0.6208 0.1485; 0.6134 0.6037 0.3998; 0.6406 0.6131 0.6529; 0.6122 0.6280 0.8967; 0.5881 0.8627 0.1356; 0.6663 0.8518 0.3822; 0.5827 0.8586 0.6331; 0.6486 0.8787 0.8939; 0.8680 0.1469 0.1583; 0.8572 0.1364 0.4012; 0.8924 0.1393 0.6479; 0.8499 0.1475 0.8904; 0.8339 0.3999 0.1110; 0.9095 0.3929 0.3687; 0.8366 0.3957 0.6220; 0.9092 0.3977 0.8668; 0.9059 0.6242 0.1704; 0.8594 0.6349 0.4147; 0.8890 0.6347 0.6620; 0.8581 0.6350 0.9187; 0.8396 0.8790 0.1368; 0.9156 0.9017 0.3658; 0.8296 0.9007 0.6075; 0.8904 0.8862 0.8503"}}, "run_times": ["tighter r²SCAN+rVV10 relaxations of the phases in our DFT code, 7 runs (95 atoms): 78 to 163 s each on 8 vCPUs (AMD EPYC 9755, Intel Xeon).", "one route's r²SCAN+rVV10 relaxations and elastic bands in our DFT code, with starts and steps from PET-MAD, 4 runs (95 atoms): 813 to 1,954 s each on 8 vCPUs (AMD EPYC 9755).", "a search for paths with PET-MAD, and its r²SCAN+rVV10 saddles in our DFT code, 2 runs (95 atoms): 1,653 to 3,671 s each on 16 vCPUs (AMD EPYC 9755, Intel Xeon Platinum 8375C).", "r²SCAN+rVV10 single points in our DFT code, with a search for lower electronic states and Bader charges (95 atoms): 2,961 s on 8 vCPUs (AMD EPYC 9755).", "the phases, bands and saddle relaxed again in r²SCAN, in our DFT code, with steps from PET-MAD (95 atoms): 3,175 s on 8 vCPUs (AMD EPYC 9755).", "tighter r²SCAN relaxations of the phases in our DFT code (95 atoms): 455 s on 8 vCPUs (AMD EPYC 9755).", "r²SCAN single points in our DFT code, with a search for lower electronic states (95 atoms): 1,374 s on 8 vCPUs (AMD EPYC 9755).", "the phases, bands and saddle relaxed again in PBEsol, in our DFT code, with steps from PET-MAD (95 atoms): 2,237 s on 8 vCPUs (AMD EPYC 9755).", "tighter PBEsol relaxations of the phases in our DFT code (95 atoms): 387 s on 8 vCPUs (AMD EPYC 9755).", "PBEsol single points in our DFT code, with a search for lower electronic states (95 atoms): 299 s on 8 vCPUs (AMD EPYC 9755).", "the phases, bands and saddle relaxed again in LDA, in our DFT code, with steps from PET-MAD (95 atoms): 3,457 s on 8 vCPUs (AMD EPYC 9755).", "tighter LDA relaxations of the phases in our DFT code (95 atoms): 313 s on 8 vCPUs (AMD EPYC 9755).", "LDA single points in our DFT code, with a search for lower electronic states (95 atoms): 236 s on 8 vCPUs (AMD EPYC 9755).", "HSE06 single points in our DFT code, with a search for lower electronic states (95 atoms): 90 s on one H100.", "r²SCAN+rVV10 single points in our DFT code, with a search for lower electronic states and Berry phases (95 atoms): 3,004 s on 8 vCPUs (AMD EPYC 9755).", "r²SCAN single points in our DFT code, with a search for lower electronic states and Berry phases (95 atoms): 3,434 s on 8 vCPUs (AMD EPYC 9755).", "PBEsol single points in our DFT code, with a search for lower electronic states and Berry phases (95 atoms): 973 s on 8 vCPUs (AMD EPYC 9755).", "LDA single points in our DFT code, with a search for lower electronic states and Berry phases (95 atoms): 833 s on 8 vCPUs (AMD EPYC 9755)."]}